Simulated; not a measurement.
{"formula": "La3NiIr2Sn3", "space_group": "P-62m", "property": "Mössbauer parameters", "of": {"nucleus": "119Sn"}, "method": {"name": "r²SCAN", "program": "dft", "known_error": "In our tests its isomer shifts missed 27 measured ones by 0.12 mm/s on average, and its splittings were typically a quarter off, and too large for tin(II)."}, "notes": ["The parameters are for atoms at rest. Velocities are for the γ ray of 23.87 keV. The splitting has the sign of eQVzz, for the excited level's tabulated quadrupole moment Q of −132 mb (Stone, IAEA, INDC(NDS)-0833, 2021).", "The isomer shift is against CaSnO₃ or SnO₂, from the density at the nucleus by a straight line that is fitted to the measured shifts of 27 sites. How well it ranks similar crystals hasn't been tested.", "Spin–orbit coupling is left out, which can move the gradients at and beside Ir and Sn. In our tests it moved some heavy elements' by next to nothing, and Bi's in Bi₂Se₃ by over half."], "structure": {"cell": {"a": 7.545, "c": 4.144}, "sites": [["La", "3f", 0.4177, 0, 0], ["Ni", "1a", 0, 0, 0], ["Ir", "2d", "1/3", "2/3", 0.5], ["Sn", "3g", 0.7583, 0, 0.5]], "relaxed_in": "r²SCAN", "starting_structure": "a calculated one from the Open Quantum Materials Database"}, "values": {"sites": {"Sn": {"isomer_shift_mm_per_s": 1.84, "quadrupole_splitting_mm_per_s": -0.74, "Vzz_1e21_V_per_m2": 8.76, "asymmetry": 0.32, "Vzz_axis": "at right angles to c"}}}, "ground_state": {"method": "r²SCAN", "program": "dft", "energy_above_hull_meV_per_atom": 2, "magnetic_order": "none"}, "notes_on_the_results": {"notes": ["By Löwdin's projections, Sn's valence shell holds 1.38 s and 2.84 p electrons, of which the p orbital along the axis of Vzz holds 0.86 electrons, and the two across it 0.99 each on average. These counts move charge from anions to cations, so they compare only between sites with like neighbours, and to about 0.03 electron. In our tests an imbalance of under 0.2 electron followed the gradient poorly. In a few test crystals an s electron was worth about +3.6 mm/s of shift, and a p electron −0.4."]}, "run_times": {"this_property": ["r²SCAN single point with electric field gradients (9 atoms, 2,420 k-points): 27 s on 16 vCPUs (AMD EPYC).", "r²SCAN single point with electric field gradients (9 atoms, 1,215 k-points): 57 s on 4 vCPUs (AMD EPYC).", "r²SCAN single point (9 atoms, 588 k-points): 37 s on 4 vCPUs (AMD EPYC).", "Together these used 13 vCPU-minutes."]}}